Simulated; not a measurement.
{"formula": "La2Au3In5", "space_group": "Cmc2_1", "property": "orbital make-up of the electronic states", "method": {"name": "r²SCAN, with Löwdin's projections of the states", "program": "our DFT code", "known_error": "In our tests on 61 crystals, our DFT code and VASP agreed within 0.05 eV on a centre and 1 point on a share nine times in ten, but another choice of orbitals often changes a share by 10 to 60% of itself, and typically moves a centre by 0.1 eV, or by 0.3 for an early metal's d and 0.7 for a metal's p."}, "notes": ["Our DFT code projects the states on free atoms' orbitals, made orthogonal by Löwdin's method, and our own script averages over energy, so counts and shares are approximate.", "A shell's centre is the mean energy of the middle 80% of its filled states, over all its element's atoms, and its marks are the means around their 10% and 90% points. Its count includes its share of the bonds, so a formally empty shell has one too.", "Energies are from the Fermi level, and states are counted down to −12 eV, or −17 for La 5d, In 5s and In 5p. A shell may have gaps between its marks, so its centre is a mean and needn't be a level. Weight in a distant band can pull a mark far out, and the centre too.", "Densities of states are of both spins, and are converged to about 5%, except beside narrow peaks and in dips. Those at the Fermi level are averaged over about 0.1 eV, so beside a steep edge they take in its tail.", "The rest of the states lies in shells that aren't named, such as most elements' outer s, or in no orbital, as between the atoms. Most metals' empty p shells aren't projected on, so their neighbours' counts and shares take in part of that weight.", "The d shell of La is wide enough to take in part of the neighbours' states, so its weight in the filled states and at the Fermi level can be too high.", "The f shell of La is empty in the free atom, so its count is mixed in from other states, and its weight in the filled states and at the Fermi level depends much on the projection.", "These states are calculated without spin–orbit coupling, which would split Au 5d and In 5p."], "values": {"filled_shells": {"La 5d": {"electrons_per_atom": 2.2, "centre_eV": -2.54, "lower_mark_eV": -6.5, "upper_mark_eV": -0.4}, "La 4f": {"electrons_per_atom": 0.2, "centre_eV": -1.71, "lower_mark_eV": -5.2, "upper_mark_eV": -0.2}, "Au 5d": {"electrons_per_atom": 9.5, "centre_eV": -5.09, "lower_mark_eV": -5.9, "upper_mark_eV": -4.1}, "In 5s": {"electrons_per_atom": 1.2, "centre_eV": -5.64, "lower_mark_eV": -8.3, "upper_mark_eV": -1.8}, "In 5p": {"electrons_per_atom": 2.1, "centre_eV": -2.96, "lower_mark_eV": -6.8, "upper_mark_eV": -0.6}}, "states_at_the_fermi_level_per_eV_per_atom": 0.42, "mean_states_per_eV_per_atom_in_ranges_from_the_fermi_level": {"−1.5 to 0 eV": 0.49, "−0.3 to 0 eV": 0.37, "0 to 0.3 eV": 0.37, "0 to 1.5 eV": 0.5}, "shares_at_the_fermi_level_percent": {"In 5p": 41, "La 5d": 33, "In 5s": 7, "La 4f": 5, "Au 5d": 5, "the rest": 9}, "states_at_the_fermi_level_per_eV_per_atom_of_its_element": {"La 5d": 0.7, "La 4f": 0.11, "Au 5d": 0.067, "In 5s": 0.062, "In 5p": 0.34}}, "structure": {"cell": {"a": 4.711, "b": 27.081, "c": 7.528}, "sites": [["La", "4a", 0, 0.0191, 0], ["La", "4a", 0, 0.3263, 0.0329], ["Au", "4a", 0, 0.1075, 0.7368], ["Au", "4a", 0, 0.2752, 0.5368], ["Au", "4a", 0, 0.4515, 0.7878], ["In", "4a", 0, 0.1013, 0.3494], ["In", "4a", 0, 0.2066, 0.8315], ["In", "4a", 0, 0.2083, 0.2408], ["In", "4a", 0, 0.3787, 0.507], ["In", "4a", 0, 0.448, 0.1746]], "relaxed_in": "r²SCAN", "starting_structure": "a calculated one from the Alexandria database"}, "ground_state": {"method": "r²SCAN", "program": "our DFT code", "energy_above_hull_meV_per_atom": 0, "magnetic_order": "none"}, "notes_on_the_results": {"notes": ["Within 1.5 eV of the Fermi level the density of states, per eV and atom and averaged over about 0.1 eV, is highest (1.14) at the upper end of that range. Within 1.5 eV of the Fermi level it is lowest (0.19) at +0.55 eV."]}, "run_times": {"this_property": ["Our DFT code, r²SCAN single point with density of states (20 atoms, 320 k-points, 1,764-point k-mesh for the density of states): 5.4 min on 16 vCPUs (AMD EPYC)."]}}